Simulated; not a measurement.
{"formula": "BiOBr", "space_group": "P4/nmm", "property": "an insulator's quasiparticle gap, as photoemission measures it", "method": {"name": "G₀W₀, starting from the crystal as relaxed in r²SCAN+rVV10", "program": "dft", "settings": {"start": "PBE"}, "as_run": ["G₀W₀ from PBE, by the DFT code, on the structure that r²SCAN+rVV10 relaxed in the DFT code, with the screening's full dependence on frequency and without spin–orbit coupling or phonons."], "by_quantity": ["band gap, least direct gap: G₀W₀ from PBE"], "in_general": "One step of many-body perturbation theory corrects a starting functional's band edges for screened exchange and correlation. Excitons, phonons and spin–orbit coupling, which usually lower absorption edges, are left out. Started from r²SCAN it averaged 0.1 eV above 24 simple solids' measured gaps, and started from HSE06 0.3, scattering by 0.2. From r²SCAN, shallow filled d levels left gaps too narrow, by 1.4 eV in CuCl and 0.5 in ZnO, probably partly because our basis is incomplete. The DFT code calculates the quasiparticle levels. Our own scripts extrapolate them in plane waves and k-points, interpolate the corrections onto the crystal's denser bands, and for heavy atoms may estimate spin–orbit coupling from its effect in r²SCAN.", "caveats": ["One step of GW depends on its start. From PBE it usually leaves gaps too narrow, most with shallow filled d levels, or where it more than doubles PBE's gap."]}, "notes": ["G₀W₀ from PBE, by the DFT code, on the structure that r²SCAN+rVV10 relaxed in the DFT code, with the screening's full dependence on frequency and without spin–orbit coupling or phonons."], "caution": "Some of these results are doubtful; see the notes after them.", "structure": {"origin_choice": 2, "cell": {"a": 3.919, "c": 8.161}, "sites": [["Bi", "2c", 0.25, 0.25, 0.1525], ["O", "2a", 0.75, 0.25, 0], ["Br", "2c", 0.25, 0.25, 0.6576]], "relaxed_in": "r²SCAN+rVV10", "starting_structure": "a measured one from the Crystallography Open Database"}, "values": {"band_gap_by_G₀W₀_from_PBE_in_eV": 3.35, "least_direct_gap_by_G₀W₀_from_PBE_in_eV": 3.73, "excess_of_the_least_direct_gap_over_the_band_gap_by_G₀W₀_from_PBE_in_eV": 0.38}, "notes_on_the_results": {"notes": ["Band gap by G₀W₀: 3.35 eV, indirect, from a point near k = (0.4, 0, 0.5) to Z. The least direct gap is 3.73 eV, at Z. Here k is in the reciprocal axes of the conventional cell.", "In PBE, G₀W₀'s two edge states lie 2.18 eV apart. With bare exact exchange in place of PBE's exchange and correlation they would lie 9.0 eV apart, so screening takes back 5.6 eV. The quasiparticles' weights Z are 0.76 at the top and 0.81 at the bottom.", "Convergence: 64 k-points, with the screening and the empty bands cut off at 100 eV, give an unconverged 2.96 eV. Extrapolating the mesh, from 16 and 64 points, changes that by −0.01 eV. Extrapolating the basis, by runs with harder PAW files and cutoffs of up to 260 eV on a coarser mesh, and by a remainder that is fitted to higher cutoffs in small cells, changes it by +0.39 eV. An edge lies between the mesh's points, where the correction is interpolated. The numerical error is about ±0.10 eV, mostly from the basis.", "Spin–orbit coupling narrows r²SCAN's gap by 0.35 eV."], "on_the_method": {"caveats": ["An edge lies between the mesh's points, where the correction is interpolated. The numerical error is about ±0.10 eV, mostly from the basis."], "uncertainty_of_the_calculation": {"band gap": "0.1 eV"}}}, "run_times": {"this_calculation": ["G₀W₀@PBE quasiparticle energies with their ground state, 6 runs (6 atoms): from 10 s (4 k-points, 313 bands, 100 eV screening cutoff) to 3.4 min (4 k-points, 1,239 bands, 260 eV screening cutoff) on 4 vCPUs, summing to 7.6 min.", "r²SCAN+rVV10 single point with band energies (6 atoms, 64 k-points, bands at 6 k-points): 3 s on 4 vCPUs (AMD EPYC).", "r²SCAN single point, 2 runs (6 atoms): 3 s (64 k-points) and 5 s (294 k-points) on 4 vCPUs (AMD EPYC).", "r²SCAN single point with band energies, 3 runs (6 atoms, 64 k-points): from 3 s (bands at 2 k-points) to 6 s (bands at 71 k-points) on 4 vCPUs (AMD EPYC), summing to 13 s.", "r²SCAN+SOC single point with band energies (6 atoms, 64 k-points, with a search for the band edges over many further k-points): 4 s on 16 vCPUs (AMD EPYC).", "Together these used 33 vCPU-minutes."]}}